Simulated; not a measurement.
{"material": "amorphous Ta₀.₆Hf₀.₄O₂.₃ on monolayer WS₂", "family": "amorphous insulators on monolayer channels", "design": {"channel": "WS2", "host": "Ta", "guest": "Hf", "share": 0.4, "nitrogen": 0}, "what": "one periodic stack of amorphous Ta₀.₆Hf₀.₄O₂.₃ and monolayer WS₂, with two interfaces", "formula": "Hf13Ta20W12H8O80S24", "method": "A stack is periodic, with one perfect trigonal prismatic sheet of 12 formula units between the two faces of a film of the insulator. The film was melted and quenched alone by the learned potential PET-MAD, with every mass set to 25 u, and four hydrogens on each face, which extra anions balance (two H₂O in an oxide). Restraints kept it within 21 Å, the anions apart, and each hydrogen on an anion near its face. That potential, with D3's dispersion, laid the sheet on the film and set the stack's height. Then r²SCAN+rVV10 relaxed its atoms for up to about eight steps at Γ, and r²SCAN at one other k-point lined up the sheet and the film's middle by the potentials at their atoms. The insulator's edges are medians over 6 cells of the glass alone, which PET-MAD quenched and r²SCAN relaxed. They are from PBE0 with 1/ε∞ of exact exchange, in one snapshot of PET-MAD's zero-point and 300 K vibrations. The sheet is cut from the 2H crystal, as r²SCAN+rVV10 relaxes that. Its edges are the free sheet's in HSE06, each moved as spin–orbit coupling moves r²SCAN's. The code is our DFT code, but for the crystal, the spin–orbit shifts and the glass's ε∞, which are VASP's.", "check_against_measurements": {"summary": "This method failed its check, against 20 barriers for holes by photoemission on MoS₂ and WS₂ of one or more layers. A change of insulator was 1.31 eV off (root mean square), where 0.5 was allowed and predicting no change gives 1.28. The values were 1.0 eV off, and the worst, one each of TiO₂ and ZnO, 2.5 eV. Three changes of channel on silica were 0.95 eV off, against 0.57. Six conduction edges by internal photoemission were from 0.4 eV too low to 1.4 eV too high. These figures are from before hydrogen was tethered to the anions in the melt. The channel's gap, which the barrier for electrons subtracts, is unchecked, as are the density, the permittivity and the bonds.", "properties": {}}, "caveats": ["The barriers rest on the dipoles of the film's faces, which the potential and the assumed amount of hydrogen set, and the standard errors leave that out. The potential feels no long-range field, and nothing keeps a film unpolarised. So a stack's barriers are for the film's middle, between faces whose own can differ by 2 eV. An insulator that is grown on a sheet may meet it quite differently, and its screening of the sheet's gap isn't included.", "A stack has a gap if r²SCAN gives it over 0.3 eV at its one k-point. The others are averaged in, and the mean is unsound if they are the majority.", "By our own rule, a cell is partly crystallised if its cations' strongest Bragg peak is over half a perfect crystal's. Glassy ones have 0.15 to 0.4 of it, and some lie between.", "The hybrid's gaps of these glasses can miss those of real films by about 2 eV either way. Silica's is 9.9 eV against a measured 8.9 (Afanas'ev and Stesmans, 2000).", "The quick quench leaves defects in some films, such as molecules of water, or silicon with under four anions."], "this_stack": {"electron_barrier_ev": 0.734, "hole_barrier_ev": 2.811, "r2scan_gap_at_one_k_point_ev": 2.412}, "mean_of_all_stacks": {"electron_barrier_ev": 1.111, "hole_barrier_ev": 2.431, "percent_with_a_gap": 100.0}, "partly_crystallised": false, "strongest_bragg_peak_of_the_cations": 0.29, "closest_pair_across_without_hydrogen": {"atoms": "S–O", "angstrom": 2.94}, "hydrogens_on_no_anion": 0, "oxygens_with_two_or_more_hydrogens": 1, "quench_ps": 13.8, "structure_from_learned_potential": {"lattice_angstrom": [[10.97, 0.0, 0.0], [-5.485, 9.5, 0.0], [0.0, 0.0, 26.075]], "sites_fractional": [["W", 0.1771, 0.6711, 0.067], ["S", 0.8449, 0.3375, 0.0082], ["S", 0.8444, 0.3392, 0.1278], ["W", 0.3438, 0.0039, 0.0674], ["S", 0.0108, 0.6713, 0.0071], ["S", 0.0114, 0.6717, 0.1272], ["W", 0.178, 0.1714, 0.0683], ["S", 0.8437, 0.8388, 0.0076], ["S", 0.8437, 0.8374, 0.1273], ["W", 0.3441, 0.5044, 0.0679], ["S", 0.0117, 0.172, 0.0094], ["S", 0.0109, 0.1714, 0.1282], ["W", 0.5105, 0.8378, 0.0675], ["S", 0.1773, 0.5036, 0.0079], ["S", 0.178, 0.5064, 0.1276], ["W", 0.5109, 0.3383, 0.0677], ["S", 0.1774, 0.0051, 0.0077], ["S", 0.1774, 0.0036, 0.1273], ["W", 0.6773, 0.6712, 0.0672], ["S", 0.3437, 0.3375, 0.008], ["S", 0.3447, 0.3383, 0.1278], ["W", 0.8444, 0.0046, 0.0681], ["S", 0.51, 0.6709, 0.0079], ["S", 0.5114, 0.6721, 0.1273], ["W", 0.678, 0.172, 0.0682], ["S", 0.3448, 0.8382, 0.0073], ["S", 0.343, 0.837, 0.1269], ["W", 0.8444, 0.5051, 0.0675], ["S", 0.5115, 0.1709, 0.008], ["S", 0.5099, 0.1711, 0.1273], ["W", 0.0102, 0.8372, 0.0673], ["S", 0.6775, 0.5046, 0.0074], ["S", 0.6777, 0.5056, 0.1272], ["W", 0.0113, 0.3386, 0.0684], ["S", 0.6783, 0.0065, 0.0086], ["S", 0.6773, 0.0043, 0.1276], ["O", 0.7583, 0.8551, 0.6213], ["O", 0.9999, 0.566, 0.7085], ["O", 0.92, 0.4121, 0.6207], ["O", 0.9405, 0.6233, 0.5013], ["O", 0.0531, 0.3298, 0.4549], ["Ta", 0.9841, 0.8223, 0.8214], ["Ta", 0.0517, 0.4482, 0.674], ["O", 0.4851, 0.1374, 0.3123], ["O", 0.2149, 0.5627, 0.6315], ["O", 0.4788, 0.0165, 0.7773], ["Ta", 0.8865, 0.9745, 0.5694], ["O", 0.9842, 0.3843, 0.3393], ["O", 0.895, 0.6164, 0.3617], ["O", 0.2533, 0.7069, 0.7914], ["O", 0.6755, 0.4856, 0.4598], ["O", 0.6505, 0.8538, 0.9144], ["O", 0.8778, 0.6694, 0.7733], ["Ta", 0.9798, 0.7378, 0.7095], ["Ta", 0.0092, 0.0923, 0.7], ["O", 0.8791, 0.1559, 0.5738], ["O", 0.0949, 0.6483, 0.2777], ["O", 0.6106, 0.6113, 0.5524], ["O", 0.5219, 0.3367, 0.7822], ["Hf", 0.5784, 0.867, 0.6568], ["O", 0.6046, 0.8815, 0.8083], ["O", 0.2852, 0.4895, 0.407], ["Hf", 0.4597, 0.0783, 0.6196], ["Ta", 0.6216, 0.7651, 0.8563], ["Ta", 0.0271, 0.2073, 0.8359], ["O", 0.141, 0.1462, 0.4205], ["Ta", 0.2978, 0.3294, 0.4209], ["O", 0.4256, 0.3185, 0.378], ["O", 0.4911, 0.9851, 0.2314], ["Ta", 0.3755, 0.5562, 0.7024], ["O", 0.4634, 0.1744, 0.4662], ["Hf", 0.8745, 0.2713, 0.4017], ["O", 0.2362, 0.2994, 0.8424], ["O", 0.7723, 0.1235, 0.4637], ["O", 0.824, 0.1535, 0.817], ["O", 0.2424, 0.7572, 0.4906], ["O", 0.27, 0.0703, 0.6172], ["O", 0.5628, 0.6652, 0.6666], ["O", 0.5902, 0.7851, 0.4394], ["O", 0.7561, 0.0649, 0.3723], ["Hf", 0.5507, 0.7277, 0.5169], ["Ta", 0.2268, 0.5885, 0.8436], ["Hf", 0.7022, 0.634, 0.6231], ["Ta", 0.0224, 0.2869, 0.5275], ["O", 0.0221, 0.7486, 0.875], ["O", 0.4022, 0.7435, 0.7064], ["O", 0.5187, 0.9532, 0.4957], ["O", 0.3827, 0.369, 0.4838], ["Hf", 0.5105, 0.1925, 0.3824], ["O", 0.1664, 0.8376, 0.6766], ["O", 0.9169, 0.729, 0.6367], ["O", 0.1997, 0.6728, 0.3832], ["Hf", 0.1191, 0.8712, 0.5968], ["O", 0.317, 0.8785, 0.5838], ["O", 0.7283, 0.4784, 0.5747], ["Ta", 0.624, 0.3461, 0.7224], ["Hf", 0.3167, 0.8666, 0.7372], ["Ta", 0.2671, 0.6814, 0.5655], ["O", 0.2143, 0.9443, 0.4241], ["O", 0.5969, 0.5525, 0.8695], ["O", 0.9695, 0.4975, 0.4262], ["O", 0.9523, 0.1427, 0.902], ["O", 0.1994, 0.1774, 0.6945], ["Ta", 0.9057, 0.5005, 0.5591], ["Hf", 0.1825, 0.5638, 0.4499], ["Ta", 0.8566, 0.6035, 0.4368], ["O", 0.2139, 0.9856, 0.5195], ["O", 0.7205, 0.9932, 0.7131], ["O", 0.4613, 0.752, 0.5862], ["Hf", 0.5426, 0.3532, 0.5181], ["O", 0.4712, 0.9865, 0.4044], ["O", 0.9047, 0.7948, 0.4392], ["O", 0.0154, 0.1041, 0.5096], ["O", 0.6188, 0.0251, 0.6065], ["O", 0.0979, 0.4968, 0.5317], ["O", 0.1672, 0.3161, 0.5738], ["O", 0.3539, 0.4119, 0.6575], ["O", 0.9613, 0.8633, 0.5457], ["Hf", 0.4304, 0.4236, 0.822], ["O", 0.0731, 0.4046, 0.8354], ["O", 0.0378, 0.0646, 0.6212], ["O", 0.9813, 0.2487, 0.68], ["O", 0.4556, 0.5402, 0.7628], ["O", 0.5671, 0.1947, 0.5559], ["O", 0.0141, 0.1314, 0.7704], ["Ta", 0.3402, 0.9614, 0.4743], ["O", 0.7218, 0.2543, 0.7401], ["O", 0.0691, 0.0259, 0.8472], ["O", 0.7219, 0.9218, 0.5284], ["O", 0.1891, 0.4684, 0.7277], ["Ta", 0.6274, 0.9664, 0.4248], ["O", 0.1846, 0.6632, 0.8993], ["O", 0.4167, 0.313, 0.5787], ["Hf", 0.688, 0.1099, 0.5371], ["O", 0.082, 0.673, 0.5831], ["O", 0.8453, 0.3258, 0.5228], ["O", 0.4046, 0.6029, 0.8563], ["O", 0.7112, 0.5199, 0.6877], ["O", 0.342, 0.6095, 0.5079], ["O", 0.7123, 0.296, 0.3935], ["O", 0.5062, 0.2363, 0.6722], ["O", 0.1309, 0.8607, 0.7684], ["O", 0.9409, 0.8958, 0.7118], ["Ta", 0.6731, 0.063, 0.7714], ["Ta", 0.2567, 0.2448, 0.6189], ["O", 0.8039, 0.8056, 0.8386], ["Ta", 0.0383, 0.5758, 0.3446], ["O", 0.4612, 0.9702, 0.6798], ["Hf", 0.0674, 0.9734, 0.4658], ["H", 0.1741, 0.7294, 0.2631], ["H", 0.4922, 0.0754, 0.2874], ["H", 0.5712, 0.9758, 0.2224], ["H", 0.494, 0.053, 0.2071], ["H", 0.095, 0.0306, 0.8828], ["H", 0.8588, 0.0655, 0.9096], ["H", 0.1166, 0.7026, 0.894], ["H", 0.6863, 0.5556, 0.8683]]}, "structure_after_r2scan": {"lattice_angstrom": [[10.97, 0.0, 0.0], [-5.485, 9.5, 0.0], [0.0, 0.0, 26.075]], "sites_fractional": [["W", 0.2326, 0.6784, 0.0576], ["S", 0.8997, 0.3455, 0.9979], ["S", 0.8999, 0.346, 0.1184], ["W", 0.3994, 0.0114, 0.0576], ["S", 0.0658, 0.6788, 0.9978], ["S", 0.0663, 0.6788, 0.1181], ["W", 0.2334, 0.1787, 0.0584], ["S", 0.8994, 0.8462, 0.9975], ["S", 0.8993, 0.845, 0.1181], ["W", 0.3996, 0.512, 0.0579], ["S", 0.0676, 0.1789, 0.9985], ["S", 0.0667, 0.1789, 0.1186], ["W", 0.566, 0.8451, 0.0578], ["S", 0.2327, 0.5113, 0.9976], ["S", 0.2331, 0.5123, 0.1181], ["W", 0.5663, 0.3456, 0.0578], ["S", 0.2326, 0.0121, 0.9976], ["S", 0.2331, 0.0113, 0.1181], ["W", 0.7328, 0.6788, 0.0577], ["S", 0.3994, 0.3451, 0.9977], ["S", 0.4001, 0.3459, 0.1182], ["W", 0.8998, 0.0124, 0.0584], ["S", 0.5659, 0.6785, 0.9976], ["S", 0.5662, 0.6787, 0.118], ["W", 0.7331, 0.1791, 0.0584], ["S", 0.3993, 0.8447, 0.9973], ["S", 0.3991, 0.8443, 0.1177], ["W", 0.8995, 0.5122, 0.0579], ["S", 0.5667, 0.1787, 0.9978], ["S", 0.5654, 0.1784, 0.118], ["W", 0.0659, 0.8453, 0.0579], ["S", 0.7329, 0.5123, 0.9975], ["S", 0.7328, 0.5124, 0.118], ["W", 0.0663, 0.3453, 0.0582], ["S", 0.7333, 0.0129, 0.9987], ["S", 0.7321, 0.0117, 0.1186], ["O", 0.7419, 0.845, 0.6231], ["O", 0.9741, 0.5634, 0.7149], ["O", 0.9135, 0.4131, 0.6256], ["O", 0.9268, 0.6183, 0.506], ["O", 0.0406, 0.3257, 0.4591], ["Ta", 0.9848, 0.8464, 0.8284], ["Ta", 0.0366, 0.4518, 0.6822], ["O", 0.4786, 0.141, 0.3186], ["O", 0.2039, 0.5612, 0.6394], ["O", 0.4642, 0.0174, 0.7847], ["Ta", 0.8678, 0.9669, 0.5711], ["O", 0.9693, 0.3799, 0.3446], ["O", 0.8781, 0.6089, 0.367], ["O", 0.2317, 0.7073, 0.7902], ["O", 0.6591, 0.481, 0.4656], ["O", 0.6073, 0.869, 0.9013], ["O", 0.8758, 0.6874, 0.7812], ["Ta", 0.9725, 0.7441, 0.717], ["Ta", 0.972, 0.0804, 0.7029], ["O", 0.8579, 0.1474, 0.5765], ["O", 0.0812, 0.6466, 0.2842], ["O", 0.5878, 0.5925, 0.5558], ["O", 0.5006, 0.3292, 0.7886], ["Hf", 0.5698, 0.865, 0.6587], ["O", 0.5964, 0.8693, 0.7907], ["O", 0.27, 0.4862, 0.4115], ["Hf", 0.4438, 0.074, 0.6262], ["Ta", 0.6075, 0.773, 0.8482], ["Ta", 0.988, 0.2094, 0.8336], ["O", 0.1268, 0.1393, 0.4258], ["Ta", 0.2803, 0.325, 0.4261], ["O", 0.4097, 0.316, 0.3838], ["O", 0.4809, 0.984, 0.2382], ["Ta", 0.358, 0.5582, 0.7008], ["O", 0.4472, 0.1705, 0.4722], ["Hf", 0.8595, 0.2667, 0.4064], ["O", 0.2055, 0.3467, 0.8377], ["O", 0.7571, 0.1198, 0.4686], ["O", 0.7856, 0.1414, 0.8132], ["O", 0.2314, 0.7549, 0.4977], ["O", 0.2494, 0.0604, 0.6231], ["O", 0.5442, 0.659, 0.6671], ["O", 0.5711, 0.7791, 0.443], ["O", 0.7412, 0.0614, 0.3773], ["Hf", 0.5351, 0.7158, 0.5203], ["Ta", 0.1978, 0.551, 0.8272], ["Hf", 0.6904, 0.628, 0.6276], ["Ta", 0.0045, 0.2807, 0.5314], ["O", 0.0298, 0.7684, 0.8779], ["O", 0.3908, 0.7499, 0.7059], ["O", 0.5037, 0.9516, 0.4993], ["O", 0.367, 0.3673, 0.4887], ["Hf", 0.4976, 0.1926, 0.3886], ["O", 0.1586, 0.8351, 0.6814], ["O", 0.905, 0.7225, 0.6422], ["O", 0.1847, 0.671, 0.3895], ["Hf", 0.103, 0.8628, 0.6022], ["O", 0.3048, 0.8731, 0.5919], ["O", 0.7156, 0.4742, 0.5811], ["Ta", 0.5957, 0.341, 0.7266], ["Hf", 0.3065, 0.8716, 0.7422], ["Ta", 0.2546, 0.6771, 0.5696], ["O", 0.1965, 0.9359, 0.4287], ["O", 0.5889, 0.5666, 0.864], ["O", 0.9556, 0.4927, 0.4312], ["O", 0.9145, 0.1542, 0.8998], ["O", 0.1656, 0.165, 0.6989], ["Ta", 0.8932, 0.4972, 0.5642], ["Hf", 0.1693, 0.5613, 0.4547], ["Ta", 0.8397, 0.5968, 0.4418], ["O", 0.1999, 0.9807, 0.5247], ["O", 0.732, 0.0057, 0.7064], ["O", 0.4497, 0.7459, 0.5887], ["Hf", 0.5251, 0.355, 0.526], ["O", 0.4558, 0.9851, 0.4091], ["O", 0.8877, 0.7884, 0.4444], ["O", 0.9965, 0.0963, 0.5133], ["O", 0.5964, 0.0153, 0.6082], ["O", 0.0843, 0.4921, 0.537], ["O", 0.1473, 0.307, 0.5773], ["O", 0.3192, 0.4014, 0.6611], ["O", 0.9464, 0.8564, 0.5499], ["Hf", 0.4127, 0.4299, 0.8224], ["O", 0.0096, 0.3897, 0.8206], ["O", 0.0126, 0.0607, 0.6246], ["O", 0.9725, 0.2581, 0.6884], ["O", 0.4421, 0.5242, 0.7572], ["O", 0.5511, 0.1943, 0.5633], ["O", 0.9799, 0.1076, 0.7746], ["Ta", 0.3258, 0.9593, 0.4787], ["O", 0.7022, 0.2545, 0.7362], ["O", 0.0723, 0.0546, 0.8538], ["O", 0.7022, 0.912, 0.5309], ["O", 0.1817, 0.4872, 0.7386], ["Ta", 0.6106, 0.9619, 0.4294], ["O", 0.1516, 0.6109, 0.887], ["O", 0.3928, 0.3031, 0.5844], ["Hf", 0.6685, 0.108, 0.5409], ["O", 0.0706, 0.6684, 0.5877], ["O", 0.8315, 0.3236, 0.5273], ["O", 0.3961, 0.6106, 0.8438], ["O", 0.6833, 0.5141, 0.6921], ["O", 0.3269, 0.6028, 0.5119], ["O", 0.699, 0.2954, 0.4001], ["O", 0.4704, 0.2292, 0.6783], ["O", 0.124, 0.8786, 0.7712], ["O", 0.9163, 0.887, 0.7124], ["Ta", 0.6488, 0.0593, 0.7636], ["Ta", 0.23, 0.2315, 0.6246], ["O", 0.8027, 0.8254, 0.8454], ["Ta", 0.0239, 0.5716, 0.3502], ["O", 0.4778, 0.9899, 0.69], ["Hf", 0.0525, 0.9665, 0.4707], ["H", 0.1587, 0.7233, 0.2669], ["H", 0.4768, 0.0828, 0.2901], ["H", 0.563, 0.9737, 0.2383], ["H", 0.4934, 0.0399, 0.2081], ["H", 0.0907, 0.0594, 0.8903], ["H", 0.8254, 0.0711, 0.9088], ["H", 0.1064, 0.671, 0.8861], ["H", 0.6784, 0.5692, 0.8629]]}, "definitions": "The barrier for holes is the channel's valence edge less the insulator's, and that for electrons is the insulator's conduction edge less the channel's. By our own rule, the glass's valence edge passes over one filled level for every 20 anions, which in oxides usually puts it 0.2 to 0.7 eV under the highest, and with nitrogen can put it further. Its conduction edge passes over up to as many empty levels that are spread over fewer than ten atoms.", "run_times": ["r²SCAN and HSE06 on the channel in our DFT code, 2 runs (3 to 12 atoms): 22 to 28 s each on 16 vCPUs (AMD EPYC, Intel Xeon).", "melt, quench and vibrations of the glass with PET-MAD, 6 runs (99 atoms): 2,014 to 2,420 s each on 4 vCPUs (AMD EPYC).", "r²SCAN relaxation of the glass in our DFT code, 6 runs (99 atoms): 110 to 450 s each on 16 vCPUs (AMD EPYC, Intel Xeon).", "levels of the glass in our DFT code, once with HSE06 and twice with dielectric-dependent PBE0, 6 runs (99 atoms): 310 to 580 s each on 16 vCPUs (AMD EPYC, Intel Xeon).", "melt and quench of the film with PET-MAD, 16 runs (121 atoms): 1,759 to 2,041 s each on 4 vCPUs (AMD EPYC).", "relaxation of the sheet on the film with PET-MAD and D3, 16 runs (157 atoms): 430 to 992 s each on 4 vCPUs (AMD EPYC).", "r²SCAN+rVV10 relaxation of the stack in our DFT code, 16 runs (157 atoms): 80 to 158 s each on 16 vCPUs (AMD EPYC, Intel Xeon)."]}